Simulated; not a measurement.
{"formula": "La2Ru3Si5", "space_group": "Ibam", "property": "relaxed structure and formation energy", "method": {"name": "r²SCAN", "program": "dft", "known_error": "On alloys and other crystals with few anions or none in our tests, it missed measured formation enthalpies by 0.05 eV per atom and volumes by 1.5% on average. Its competing phases and elements may have used any of our builds. Put on one zero, their energies agreed within 0.13 meV per atom in nine of ten, but about one magnetic run in fifty ended in another state."}, "notes": ["A learned potential took the relaxation's first steps, and DFT finished it. No distortion of lower symmetry was looked for, except any that an order of spins or orbitals brings, so the crystal may be unstable against one.", "The hull is built from a list of measured and predicted phases of these elements, in the same method. Most of those were relaxed by a learned potential and then loosely by DFT, which in a few left the potential's cell as it was.", "In our tests the cohesive energies of 22 transition metals missed by 0.4 eV per atom on average, and a compound carries its elements' errors in proportion.", "The states at the Fermi level are averaged over about 0.1 eV.", "A label such as Ru1 counts that element's sites, in the structure's order.", "The formation energy is relative to double hcp La, hcp Ru and diamond Si."], "structure": {"cell": {"a": 9.852, "b": 12.274, "c": 5.763}, "sites": [["La", "8j", 0.2316, 0.3666, 0], ["Ru", "4a", 0, 0, 0.25], ["Ru", "8j", 0.0951, 0.6442, 0], ["Si", "4b", 0.5, 0, 0.25], ["Si", "8g", 0, 0.2115, 0.25], ["Si", "8j", 0.1598, 0.0982, 0]], "relaxed_in": "r²SCAN", "before_relaxation": {"source": "a guess, made by putting other elements into another crystal's structure, and relaxing or resizing it with learned potentials", "space_group": "Ibam", "cell": {"a": 9.892, "b": 12.218, "c": 5.748}, "sites": [["La", "8j", 0.2353, 0.3655, 0], ["Ru", "4a", 0, 0, 0.25], ["Ru", "8j", 0.096, 0.6419, 0], ["Si", "4b", 0.5, 0, 0.25], ["Si", "8g", 0, 0.2134, 0.25], ["Si", "8j", 0.159, 0.0975, 0]]}}, "values": {"formation_energy_eV_per_atom": -0.814, "energy_above_hull_meV_per_atom": 39, "cohesive_energy_eV_per_atom": 5.82, "band_gap_eV": 0.0, "states_at_fermi_level_per_eV_per_atom": 0.26, "unenhanced_sommerfeld_coefficient_mJ_per_K2_per_mol_of_atoms": 0.62, "density_g_per_cm3": 6.88, "volume_Å3_per_atom": 17.42, "magnetic_order": "none", "dimensions_of_bonding": 3, "is_polar": false, "nearest_neighbours_Å": {"Ru–Si": 2.45, "La–Si": 3.04}, "neighbours": {"La": "10 Si at 3.04 to 3.37 Å and 6 Ru (2 at 3.18, 2 at 3.22 and 2 at 3.43 Å)", "Ru1": "6 Si (4 at 2.45 and 2 at 2.60 Å), 2 Ru at 2.88 Å and 4 La at 3.43 Å", "Ru2": "5 Si (4 at 2.47 and 1 at 2.48 Å) and 4 La (2 at 3.18 and 2 at 3.22 Å)", "Si1": "4 Ru at 2.47 Å, 2 Si at 2.88 Å and 4 La at 3.16 Å", "Si2": "3 Ru (2 at 2.47 and 1 at 2.60 Å), 4 Si (2 at 2.55 and 2 at 2.88 Å) and 4 La (2 at 3.16 and 2 at 3.30 Å)", "Si3": "3 Ru (2 at 2.45 and 1 at 2.48 Å), 2 Si at 2.55 Å and 4 La (1 at 3.04, 2 at 3.10 and 1 at 3.37 Å)"}, "lowest_mixture_of_other_formulas": [{"formula": "LaRuSi2", "space_group": "P2_1/m", "share_of_atoms": 0.6, "formation_energy_eV_per_atom": -0.882, "structure_is_from": "the Materials Project"}, {"formula": "LaRu2Si2", "space_group": "I4/mmm", "share_of_atoms": 0.25, "formation_energy_eV_per_atom": -0.944, "structure_is_from": "the Materials Project"}, {"formula": "RuSi2", "space_group": "Cmce", "share_of_atoms": 0.15, "formation_energy_eV_per_atom": -0.566, "structure_is_from": "the Materials Project"}], "energy_above_that_mixture_meV_per_atom": 36}, "notes_on_the_results": {"notes": ["The crystal lies 39 meV per atom above another structure of this formula, one built by analogy with a form of Sm₂Ru₃Si₅, in space group P4/mnc. That structure has a formation energy of −0.853 eV per atom and 17.4 Å³ per atom, and is listed with 40 atoms in its primitive cell. On its own mesh of k-points, that structure's gap is zero in r²SCAN.", "The relaxed crystal is itself among the listed phases, one built by analogy with a form of Tb₂Ru₃Si₅.", "No lower state came from starting with parallel spins.", "It has no gap, as the valence and conduction bands overlap, by at least 0.43 eV."]}, "run_times": {"relaxation_and_ground_state": ["The learned potential PET-MAD, first guess at the structure, which DFT may not use (20 atoms): 12 s on 4 vCPUs (AMD EPYC).", "r²SCAN single point, 2 runs (20 atoms): 17 s (96 k-points, light settings) and 29 s (32 k-points, spin-polarised) on 4 vCPUs.", "r²SCAN single point, 3 runs (20 atoms): from 11 s (96 k-points, spin-polarised, light settings) to 12 s (288 k-points) on 16 vCPUs, summing to 34 s.", "r²SCAN relaxation (20 atoms, 135 k-points, 6 steps): 17 s on 16 vCPUs (AMD EPYC).", "r²SCAN single point with band energies, 4 runs (20 atoms, 144 k-points): from 10 s (bands at 17 k-points) to 60 s (bands at 358 k-points) on 16 vCPUs (AMD EPYC), summing to 1.8 min.", "Together these used 46 vCPU-minutes."]}}